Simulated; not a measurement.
{"formula": "HfFe2Si2", "space_group": "Pbcm", "property": "orbital make-up of the electronic states", "method": {"name": "r²SCAN, with Löwdin's projections of the states", "program": "our DFT code", "known_error": "In our tests on 61 crystals, our DFT code and VASP agreed within 0.05 eV on a centre and 1 point on a share nine times in ten, but another choice of orbitals often changes a share by 10 to 60% of itself, and typically moves a centre by 0.1 eV, or by 0.3 for an early metal's d and 0.7 for a metal's p."}, "notes": ["Our DFT code projects the states on free atoms' orbitals, made orthogonal by Löwdin's method, and our own script averages over energy, so counts and shares are approximate.", "A shell's centre is the mean energy of the middle 80% of its filled states, over all its element's atoms, and its marks are the means around their 10% and 90% points. Its count includes its share of the bonds, so a formally empty shell has one too.", "Energies are from the Fermi level, and states are counted down to −12 eV, or −17 for Hf 5d and Si 3p. A shell may have gaps between its marks, so its centre is a mean and needn't be a level. Weight in a distant band can pull a mark far out, and the centre too.", "Densities of states are of both spins, and are converged to about 5%, except beside narrow peaks and in dips. Those at the Fermi level are averaged over about 0.1 eV, so beside a steep edge they take in its tail.", "The rest of the states lies in shells that aren't named, such as most elements' outer s, or in no orbital, as between the atoms. Most metals' empty p shells aren't projected on, so their neighbours' counts and shares take in part of that weight.", "These states are calculated without spin–orbit coupling, which would split Hf 5d.", "The remaining notes are on the crystal's structure and ground state.", "r²SCAN can give a metal moments that are too large, or that the real one lacks, and can choose the wrong order."], "values": {"filled_shells": {"Hf 5d": {"electrons_per_atom": 3.3, "centre_eV": -3.41, "lower_mark_eV": -8.1, "upper_mark_eV": -0.9}, "Fe 3d": {"electrons_per_atom": 7.0, "centre_eV": -2.64, "lower_mark_eV": -4.8, "upper_mark_eV": -1.0}, "Si 3p": {"electrons_per_atom": 3.0, "centre_eV": -4.55, "lower_mark_eV": -8.1, "upper_mark_eV": -1.9}}, "states_at_the_fermi_level_per_eV_per_atom": 0.49, "mean_states_per_eV_per_atom_in_ranges_from_the_fermi_level": {"−1.5 to 0 eV": 0.53, "−0.3 to 0 eV": 0.33, "0 to 0.3 eV": 0.56, "0 to 1.5 eV": 0.73}, "shares_at_the_fermi_level_percent": {"Fe 3d": 57, "Hf 5d": 26, "Si 3p": 11, "the rest": 6}, "states_at_the_fermi_level_per_eV_per_atom_of_its_element": {"Hf 5d": 0.63, "Fe 3d": 0.69, "Si 3p": 0.13}}, "structure": {"cell": {"a": 7.42, "b": 7.1, "c": 4.992}, "sites": [["Hf", "4d", 0.2476, 0.1005, 0.25], ["Fe", "4c", 0.6135, 0.25, 0], ["Fe", "4d", 0.1103, 0.4865, 0.25], ["Si", "4c", 0.9425, 0.25, 0], ["Si", "4d", 0.4162, 0.4501, 0.25]], "relaxed_in": "r²SCAN", "starting_structure": "a calculated one from the Materials Project"}, "ground_state": {"method": "r²SCAN", "program": "our DFT code", "energy_above_hull_meV_per_atom": 0, "magnetic_order": "antiferromagnetic"}, "notes_on_the_results": {"notes": ["Within 1.5 eV of the Fermi level the density of states, per eV and atom and averaged over about 0.1 eV, is highest (1.07) at −1.30 eV. Within 1.5 eV of the Fermi level it is lowest (0.12) at −0.60 eV."]}, "run_times": {"this_property": ["Our DFT code, r²SCAN single point with density of states (20 atoms, 175 k-points, 1,170-point k-mesh for the density of states, spin-polarised): 3.6 min on 16 vCPUs (AMD EPYC)."]}}